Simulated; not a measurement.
{"formula": "CaAgHgCl5", "space_group": "C2/c", "property": "Bader charges", "method": {"name": "r²SCAN+rVV10, with Bader's analysis of the density", "program": "our DFT code", "known_error": "In our tests on over 100 crystals, our DFT code's and VASP's mean charges of an element differed by 0.01 e in the median, and by about 0.3 e at most, in perchlorates, where our DFT code's match a calculation with all the electrons."}, "notes": ["Sites are numbered by element in the order of the structure's list, and are given only where an element's atoms differ by 0.05 e or more.", "A Bader charge is not an oxidation state: in a salt it's usually smaller, and in an alloy it also counts how the atoms share the space.", "Our own script averages the atoms' charges, and gives any maximum of the density on a bond between two like atoms of a non-metal or metalloid to those atoms.", "The values leave out spin–orbit coupling.", "The remaining notes are on the crystal's structure and ground state.", "r²SCAN+rVV10 puts Cu's and Ag's filled d levels too high, so such a compound's gap is typically 1 to 2 eV too narrow, and can close."], "structure": {"cell": {"a": 10.41, "b": 9.875, "c": 10.285, "beta": 117.85}, "sites": [["Ag", "4e", 0, 0.0339, 0.25], ["Ca", "4c", 0.25, 0.25, 0], ["Hg", "4e", 0, 0.425, 0.25], ["Cl", "4e", 0, 0.7843, 0.25], ["Cl", "8f", 0.1104, 0.2185, 0.16], ["Cl", "8f", 0.1994, 0.4753, 0.4883]], "relaxed_in": "r²SCAN+rVV10", "starting_structure": "a calculated one from the Alexandria database"}, "values": {"mean_charges_e": {"Ag": 0.61, "Ca": 1.6, "Hg": 0.91, "Cl": -0.62}, "charges_of_unlike_sites_e": {"Cl1": -0.71, "Cl2": -0.65, "Cl3": -0.55}, "mean_basin_volumes_Å3": {"Ag": 23.3, "Ca": 12.9, "Hg": 25.0, "Cl": 32.8}}, "ground_state": {"method": "r²SCAN+rVV10", "program": "our DFT code", "energy_above_hull_meV_per_atom": 89, "magnetic_order": "none"}, "notes_on_the_results": {"notes": ["The basins leave out 4% of the cell, where the density is under 0.001 electrons per bohr³."]}, "run_times": {"this_property": ["Our DFT code, r²SCAN+rVV10 single point with Bader charges (16 atoms, 96 k-points): 17 s on 16 vCPUs (Intel Xeon)."]}}